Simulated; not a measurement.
{"formula": "VPd3", "space_group": "I4/mmm", "property": "phonon spectrum", "method": {"name": "harmonic phonons by finite displacements in r²SCAN", "program": "The DFT code for the forces and phonopy 4.13 for the dynamical matrices, with our own scripts for the force constants, their interpolation and the sums", "known_error": "In our tests on crystals that r²SCAN makes magnetic metals, the highest optical frequency at Γ, without any longitudinal shift, was typically 4% from the measured one and at worst 19% (12 crystals), but it gave a stable ferromagnet (hcp Co) a large imaginary mode in two programs. Those tests had phonopy's usual interpolation, and not this one, which hasn't been tested against measurement. It's least sure for the softest sound waves, which it can make too stiff or too soft, and so for the displacements, above all in layers, chains or molecules."}, "notes": ["The force constants are from frozen waves at 5 distinct wavevectors, on a superlattice that is at least 7 Å across.", "Its magnetic state has less symmetry than its space group, as has any distortion that comes with it, which can split modes, and where it makes two kinds of one named point, the softer is listed.", "The electrons are smeared by 0.15 eV, which weakens any anomaly that comes from the Fermi surface.", "On a superlattice under 10 Å across the displacements may be off by 5% or more, since it has few of the long waves on which they rest.", "The sums over the modes are given whether or not the crystal survives to each temperature, and leave out anharmonicity, thermal expansion, the electrons' part and the spins' part.", "The k-points can move a metal's low modes far: in our tests a denser mesh raised one by half in one metal, and made a large imaginary one real in another.", "An instability that the Fermi surface causes between the calculated wavevectors could be missed, as could a weak one to a uniform strain.", "The Debye temperature is that of a Debye spectrum with the same mean frequency, and can lie far from the usual one, which rests on the sound waves.", "Wavevectors q are in the reciprocal axes of the conventional cell.", "The remaining notes are on the crystal's structure and ground state.", "r²SCAN can give a metal moments that are too large, or that the real one lacks, and can choose the wrong order."], "values": {"has_imaginary_modes": false, "highest_frequency_cm-1": 239, "optical_frequencies_at_gamma_cm-1": [143, 162, 162, 170, 177, 179, 211, 213, 214], "frequencies_at_zone_boundary_cm-1": {"q = (1/2, 0, 1/2)": [45, 85, 129, 133, 154, 157, 178, 179, 183, 186, 207, 214], "q = (1/2, 1/2, 0)": [57, 102, 102, 129, 139, 140, 142, 175, 195, 204, 217, 239], "q = (0, 0, 1)": [105, 109, 113, 114, 140, 149, 166, 168, 177, 214, 221, 223]}, "dispersion_cm-1": {"(ζ, 0, 0)": {"ζ = 0": [0, 0, 0, 143, 161, 162, 170, 177, 179, 211, 213, 214], "ζ = 1/4*": [37, 63, 87, 130, 163, 167, 169, 175, 193, 194, 196, 219], "ζ = 1/2*": [57, 94, 106, 145, 159, 164, 168, 176, 182, 190, 208, 209], "ζ = 3/4*": [94, 103, 112, 122, 139, 160, 166, 184, 186, 203, 211, 212], "ζ = 1": [105, 109, 113, 114, 140, 149, 166, 168, 177, 214, 221, 223]}, "(ζ, ζ, 0)": {"ζ = 0": [0, 0, 0, 143, 161, 162, 170, 177, 179, 211, 213, 214], "ζ = 1/8*": [26, 46, 65, 131, 163, 163, 173, 180, 183, 198, 203, 222], "ζ = 1/4*": [45, 87, 111, 114, 161, 163, 164, 169, 190, 194, 195, 229], "ζ = 3/8*": [55, 103, 119, 123, 127, 150, 151, 180, 186, 201, 209, 236], "ζ = 1/2": [57, 102, 102, 129, 139, 140, 142, 175, 195, 204, 217, 239]}, "(0, 0, ζ)": {"ζ = 0": [0, 0, 0, 143, 161, 162, 170, 177, 179, 211, 213, 214], "ζ = 1/4*": [32, 32, 53, 142, 157, 158, 170, 177, 182, 211, 213, 215], "ζ = 1/2*": [61, 62, 98, 141, 145, 146, 168, 174, 191, 205, 217, 219], "ζ = 3/4*": [86, 88, 129, 131, 132, 140, 166, 170, 186, 209, 220, 222], "ζ = 1": [105, 109, 113, 114, 140, 149, 166, 168, 177, 214, 221, 223]}}, "density_of_states": {"bin_width_cm-1": 20, "percent_of_modes": [0, 1, 4, 5, 7, 7, 11, 15, 16, 15, 15, 4]}, "mean_frequency_cm-1": 154, "mean_frequency_by_element_cm-1": {"V": 177, "Pd": 146}, "debye_temperature_of_the_mean_frequency_K": 295, "widest_gap_cm-1": 0, "zero_point_energy_meV_per_atom": 28.6, "vibrational_free_energy_meV_per_atom": {"50 K": 28, "100 K": 24, "200 K": 5, "298 K": -26, "600 K": -164, "1000 K": -406}, "vibrational_entropy_J_per_K_mol_atoms": {"50 K": 3.2, "100 K": 11.6, "200 K": 25.4, "298 K": 34.6, "600 K": 51.6, "1000 K": 64.3}, "isochoric_heat_capacity_J_per_K_mol_atoms": {"50 K": 7.2, "100 K": 16.7, "200 K": 22.4, "298 K": 23.7, "600 K": 24.6, "1000 K": 24.8}, "isochoric_specific_heat_at_298_K_J_per_g_K": 0.256, "mean_on_site_force_constant_N_per_m": {"V": 96, "Pd": 150}, "rms_displacement_along_one_axis_at_298_K_Å": {"V": 0.077, "Pd": 0.078}, "rms_displacement_along_one_axis_at_0_K_Å": {"V": 0.044, "Pd": 0.036}, "rms_displacement_by_axis_at_298_K_Å": {"V": {"c": 0.075, "perpendicular to c": 0.078}, "Pd": {"c": 0.073, "perpendicular to c": 0.081}}}, "structure": {"cell": {"a": 3.849, "c": 7.826}, "sites": [["V", "2a", 0, 0, 0], ["Pd", "2b", 0, 0, 0.5], ["Pd", "4d", 0, 0.5, 0.25]], "relaxed_in": "r²SCAN", "starting_structure": "a measured one from the Crystallography Open Database"}, "ground_state": {"method": "r²SCAN", "program": "dft", "energy_above_hull_meV_per_atom": 0, "magnetic_order": "antiferromagnetic"}, "notes_on_the_results": {"notes": ["For the interpolation, each force constant is shared among its pair's periodic images, with weights that fall as the seventh power of their distance, and the shares are then adjusted to meet Born and Huang's conditions of rotational invariance and zero stress. That leaves the modes at the superlattice's own wavevectors as they were calculated.", "Calculated apart, the lowest mode is 47 cm⁻¹ at q = (1/4, 1/4, 0), where the interpolation gives 37.", "One further wave was calculated apart, and the interpolation doesn't use it.", "The zone's boundary is listed only where a wave doubles the cell. The softest mode there has 100% of its kinetic energy on Pd, and moves the atoms mostly perpendicular to c. Pd moves furthest.", "The spectrum has no gap wider than 6 cm⁻¹.", "The forces are those of its calculated antiferromagnetic order at 0 K.", "The dispersion's lines are in the reciprocal axes of the conventional cell, and run from Γ up to the wave that doubles the primitive cell. A point with * is interpolated, which is least sure for the lowest branches, and can make a real mode imaginary, or an imaginary one real. On a superlattice under 10 Å across, a low mode with * can be off by half or more, as one was in our test of HfVGe. The moments make some equivalent directions unlike. Each line is only one of those, and its indices don't say which."]}, "run_times": {"this_property": ["r²SCAN single point, 26 runs (spin-polarised): from 22 s (8 atoms, 1,440 k-points) to 23 min (16 atoms, 720 k-points) on 16 vCPUs, summing to 3.1 h.", "r²SCAN single point (16 atoms, 720 k-points, spin-polarised): 15 min on 32 vCPUs (AMD EPYC).", "phonopy, phonon spectrum and thermal properties from given force constants (4 atoms): 1 s on 4 vCPUs (Intel Xeon).", "phonopy, phonon spectrum and thermal properties from given force constants (4 atoms): 2 s on 1 vCPU (Intel Xeon).", "phonopy, phonon density of states from given force constants (4 atoms): 1 s on 1 vCPU (Intel Xeon).", "phonopy, phonon dispersion from given force constants (4 atoms): 1 s on 1 vCPU (Intel Xeon).", "Together these used 57 vCPU-hours."]}}